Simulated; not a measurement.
{"formula": "Rb2YOsO6", "space_group": "Fm-3m", "property": "Bader charges", "method": {"name": "r²SCAN, with Bader's analysis of the density", "program": "our DFT code", "known_error": "In our tests on over 100 crystals, our DFT code's and VASP's mean charges of an element differed by 0.01 e in the median, and by about 0.3 e at most, in perchlorates, where our DFT code's match a calculation with all the electrons."}, "notes": ["A Bader charge is not an oxidation state: in a salt it's usually smaller, and in an alloy it also counts how the atoms share the space.", "Our own script averages the atoms' charges, and gives any maximum of the density on a bond between two like atoms of a non-metal or metalloid to those atoms.", "Electrons between the atoms, as in an electride, count as an atom's unless the density has a maximum there.", "The values leave out spin–orbit coupling.", "The remaining notes are on the crystal's structure and ground state.", "Without a U, r²SCAN can turn an insulating oxide or halide with moments into a metal.", "r²SCAN can give a metal moments that are too large, or that the real one lacks, and can choose the wrong order."], "caution": "The crystal's structure or ground state is in some doubt; see the notes after the results.", "values": {"mean_charges_e": {"Rb": 0.84, "Y": 2.24, "Os": 2.79, "O": -1.12}, "mean_basin_volumes_Å3": {"Rb": 20.7, "Y": 12.5, "Os": 9.3, "O": 13.4}}, "structure": {"cell": {"a": 8.313}, "sites": [["Rb", "8c", 0.25, 0.25, 0.25], ["Y", "4a", 0, 0, 0], ["Os", "4b", 0.5, 0.5, 0.5], ["O", "24e", 0.273, 0, 0]], "relaxed_in": "r²SCAN", "starting_structure": "a calculated one from the Open Quantum Materials Database"}, "ground_state": {"method": "r²SCAN", "program": "our DFT code", "energy_above_hull_meV_per_atom": 20, "magnetic_order": "antiferromagnetic", "kind_of_order_is_decided_in_this_method": false}, "notes_on_the_results": {"notes": ["The remaining notes are on the crystal's structure and ground state.", "The magnetic order is undecided, since the lowest states are too close to rank with confidence."]}, "run_times": {"this_property": ["Our DFT code, r²SCAN single point with Bader charges (20 atoms, 432 k-points, spin-polarised): 70 s on 16 vCPUs (Intel Xeon)."]}}